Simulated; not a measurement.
{"formula": "Sc2TiZn3", "space_group": "P4/mmm", "property": "magnetic moments under pressure", "method": {"name": "r²SCAN, from cells of slightly less and more volume with the shape and atoms relaxed, at 0 K", "program": "dft", "known_error": "In our tests of r²SCAN on three strongly magnetic metals, the net moment's fall with pressure was within 12% of the measured one in two of them, but three times too small in YFe₂, and in 29 crystals whose d ln m/d ln V was 1 or more, another meta-GGA found no magnetic order in half, and typically differed by a factor of two in the rest."}, "notes": ["The remaining notes are on the crystal's structure and ground state.", "r²SCAN can give a metal moments that are too large, or that the real one lacks, and can choose the wrong order."], "caution": "The crystal's structure or ground state is in some doubt; see the notes after the results.", "structure": {"cell": {"a": 3.3, "c": 9.598}, "sites": [["Sc", "2g", 0, 0, 0.3244], ["Ti", "1a", 0, 0, 0], ["Zn", "1d", 0.5, 0.5, 0.5], ["Zn", "2h", 0.5, 0.5, 0.1507]], "relaxed_in": "r²SCAN", "starting_structure": "a calculated one from the Alexandria database"}, "values": {"log_moment_slope_with_log_volume": 1.17, "hydrostatic_bulk_modulus_GPa": 90.5}, "ground_state": {"method": "r²SCAN", "program": "dft", "energy_above_hull_meV_per_atom": 21, "magnetic_order": "antiferromagnetic"}, "notes_on_the_results": {"notes": ["With 2% less and more volume (steps of 0.02 in ln V), and the shape and atoms relaxed, in the same magnetic order, the pressure changes by +1.89 and −1.73 GPa, which is a bulk modulus of 90.5 GPa. Each 1% of volume changes a by 0.34% and c by 0.32%.", "The integral of the spin density's size, which is 0.26 μB per atom, changes by −2.29% when squeezed and by +2.38% when stretched, so d ln m/d ln V is 1.17.", "The remaining notes are on the crystal's structure and ground state.", "In its magnetic order, a distortion strains the crystal by up to 0.2%, which is averaged out in the structure that is given."]}, "run_times": {"this_property": ["r²SCAN relaxation in a fixed cell, 6 runs (12 atoms, 440 k-points, spin-polarised): from 10 s to 38 s (both of those: 1 step) on 16 vCPUs, summing to 1.9 min."]}}